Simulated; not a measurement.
{"material": "In(101) on NaTaO₃(010) (orthorhombic perovskite structure)", "family": "metal films on oxides and halides", "design": {"metal": "In(101)", "substrate": "NaTaO3(010)"}, "interface": "In(101) on NaTaO₃(010) (orthorhombic perovskite structure)", "metal_structure": "body-centred tetragonal", "model": "A clean film on a clean face, at 0 K. It is strained to a common cell with at least six of its atoms to a layer, and never to a smaller one or a multiple of that, even where the two lattices match, so it usually meets the face at many different sites. The work of adhesion is the work to part them, or twice the metal's surface energy if that is less. The contact angle follows from it by the Young–Dupré equation.", "method": "r²SCAN+rVV10 with PAW at 450 eV, in the DFT code. The learned potential PET-MAD searched for the face's reconstruction and the film's placing, and DFT relaxed the lowest that it found, with the ceramic's lower half held and the film's outer layers rigid. There is no dipole correction. The ceramic's surface energy is that of the lowest reconstruction that PET-MAD found in short searches of the face's smallest cell and of larger ones, by r²SCAN+rVV10, with its own PAW datasets and a smooth cutoff centred on 540 eV. It was relaxed on the slab's top, and the underside's share was taken off, so that the value is for a slab with it on both faces. A longer search might lower it. Each material's crystal, the ceramic's surface energy, the metal's and an insulator's band edges were calculated once beforehand, and aren't among this design's timed runs. The crystals and edges are from the DFT code, and a surface energy whose method isn't given above is from the DFT code.", "check_against_measurements": {"summary": "The work of adhesion was compared with published wetting, mostly read at second hand (Harding 1970, Ogino 1973, Li 1992, Gladkikh 2015, and others). Nearly all is of liquid drops, whose works were divided by 0.78, the median ratio of the liquids' measured tensions to the calculated surface energies. On 46 pairs, changes were 0.73 J/m² off, against 0.84 for predicting none, but changes of substrate alone were no better than predicting none, and Fe, Co and Ni on silica came out about 1 J/m² too low. So the least change is supported only for a change of metal. A single contact angle, fitted to all pairs, does better, at 0.60. Pairs that reacted in the laboratory were left out, though some are allowed here, such as Ti on MgO. The angle was not scored, and the height and the barrier are unchecked. Three pairs that were found later, on Y₂O₃ and BaTiO₃, were missed by 0.4 to 0.6 J/m², and leave those figures nearly as they are. Only 16 of the listed crystals were compared, so the rest are unchecked, as are films of Sb, Bi and compounds.", "properties": {"work of adhesion": {"bar": "missed, with an error in a change of 0.73 J/m² where at most 0.45 was allowed, and 73% of signs right where 80% were needed", "least_change_taken_as_resolved": "0.8 J/m²"}}, "failed": {"a work of adhesion's change between two substrates": "an error in a change of 0.68 J/m², against a bar of 0.45 and 0.60 for predicting no change"}}, "warnings": ["This face is polar, so half of its outermost plane was moved to the slab's other side. A real one may be compensated otherwise.", "There is no Hubbard U, and no spin unless the metal is a magnet, so electrons that pass to the oxide's cations are poorly described."], "caution": "Some of these results are doubtful; see the notes after them.", "work_of_adhesion_J_per_m2": null, "work_to_part_J_per_m2": null, "work_to_part_before_sides_relax_J_per_m2": null, "work_to_part_by_PET_MAD_J_per_m2": null, "given_back_as_sides_relax_J_per_m2": null, "contact_angle_degrees": null, "metal_surface_energy_J_per_m2": 0.52, "ceramic_surface_energy_mean_of_both_faces_J_per_m2": 1.21, "first_layer_above_highest_ceramic_atom_angstrom": 2.34, "first_layer_to_nearest_ceramic_atom": {"In–Ta": {"least_angstrom": 3.69, "mean_angstrom": 4.55, "film_atoms": 10, "film_atoms_near_the_least": 3, "near_means_within_angstrom": 0.35}, "In–O": {"least_angstrom": 2.35, "mean_angstrom": 3.36, "film_atoms": 10, "film_atoms_near_the_least": 3, "near_means_within_angstrom": 0.35}, "In–Na": {"least_angstrom": 3.14, "mean_angstrom": 3.34, "film_atoms": 10, "film_atoms_near_the_least": 9, "near_means_within_angstrom": 0.35}}, "in_the_top_angstrom_of_a_cell_of_the_bare_face": "1 Na and 2 O, for the reconstruction under the film", "area_angstrom2": 89.7, "film_principal_strains": [-0.0063, -0.0493], "angle_as_laid_between_film_shortest_in_plane_bond_and_face_shortest_repeat_degrees": 59.4, "k_mesh": [5, 2, 1], "electron_barrier_with_HSE06_edges_eV": null, "ceramic_HSE06_gap_on_its_mesh_eV": 4.28, "barrier_range_over_the_middle_atoms_eV": null, "barrier_definition": "The bulk's HSE06 conduction edge, lined up on the electrostatic potential at the slab's middle atoms, less the slab's r²SCAN+rVV10 Fermi level. The range is the span of those atoms' line-ups. That span is between single sites of a thin, relaxed slab, and isn't the mean's error. In 173 test designs the innermost atoms alone moved the mean by at most about 0.25 eV.", "bulk_HSE06_and_r2SCAN_edges_seconds_on_16_CPUs": 293, "crystals": ["NaTaO₃ is indexed in Pnma, with a = 5.504 Å, b = 7.742 Å, c = 5.435 Å, as DFT relaxed it. It started from the Crystallography Open Database's entry 2310716, which PET-MAD relaxed first."], "structure_relaxed_by_PET_MAD": {"cell_angstrom": [[0.0, 5.504, 0.0], [-16.304, 0.0, 0.0], [0.0, 0.0, 37.691]], "elements": ["Ta", "Ta", "Ta", "O", "O", "O", "O", "O", "O", "Na", "Na", "Na", "Na", "Na", "Na", "O", "O", "O", "O", "O", "O", "O", "O", "O", "O", "O", "O", "Ta", "Ta", "Ta", "Ta", "Ta", "Ta", "O", "O", "O", "O", "O", "O", "Na", "Na", "Na", "Na", "Na", "Na", "O", "O", "O", "O", "O", "O", "O", "O", "O", "O", "O", "O", "Ta", "Ta", "Ta", "Ta", "Ta", "Ta", "O", "O", "O", "O", "O", "O", "Na", "Na", "Na", "Na", "Na", "Na", "O", "O", "O", "O", "O", "O", "O", "O", "O", "O", "O", "O", "Ta", "Ta", "Ta", "Ta", "Ta", "Ta", "O", "O", "O", "O", "O", "O", "Na", "Na", "Na", "Na", "Na", "Na", "O", "O", "O", "O", "O", "O", "O", "O", "O", "O", "O", "O", "Ta", "Ta", "Ta", "In", "In", "In", "In", "In", "In", "In", "In", "In", "In", "In", "In", "In", "In", "In", "In", "In", "In", "In", "In", "In", "In", "In", "In", "In", "In", "In", "In", "In", "In", "In", "In", "In", "In", "In", "In", "In", "In", "In", "In"], "positions_angstrom": [[-9.627, 4.029, 6.962], [-4.192, 4.029, 6.962], [-15.062, 4.029, 6.962], [-8.678, 5.152, 5.887], [-3.243, 5.152, 5.887], [-14.113, 5.152, 5.887], [-10.575, 2.871, 5.948], [-5.14, 2.871, 5.948], [-16.01, 2.871, 5.948], [-7.053, 1.205, 6.636], [-1.618, 1.205, 6.636], [-12.488, 1.205, 6.636], [-12.353, 3.98, 5.5], [-6.918, 3.98, 5.5], [-1.484, 3.98, 5.5], [-5.636, 5.275, 7.498], [-0.201, 5.275, 7.498], [-11.071, 5.275, 7.498], [-8.02, 2.97, 7.484], [-2.585, 2.97, 7.484], [-13.454, 2.97, 7.484], [-9.726, 3.884, 9.1], [-4.291, 3.884, 9.1], [-15.161, 3.884, 9.1], [-9.244, 1.133, 9.268], [-3.81, 1.133, 9.268], [-14.679, 1.133, 9.268], [-10.811, 0.085, 9.435], [-5.376, 0.085, 9.435], [-16.246, 0.085, 9.435], [-8.075, 2.81, 9.454], [-2.64, 2.81, 9.454], [-13.51, 2.81, 9.454], [-6.566, 1.579, 9.598], [-1.131, 1.579, 9.598], [-12.001, 1.579, 9.598], [-6.96, 4.309, 9.819], [-1.525, 4.309, 9.819], [-12.394, 4.309, 9.819], [-8.126, 0.162, 11.366], [-2.691, 0.162, 11.366], [-13.561, 0.162, 11.366], [-5.452, 2.945, 11.358], [-0.018, 2.945, 11.358], [-10.887, 2.945, 11.358], [-10.468, 5.394, 11.372], [-5.033, 5.394, 11.372], [-15.902, 5.394, 11.372], [-8.55, 2.685, 11.369], [-3.115, 2.685, 11.369], [-13.985, 2.685, 11.369], [-7.011, 4.342, 13.015], [-1.576, 4.342, 13.015], [-12.446, 4.342, 13.015], [-6.576, 1.59, 13.015], [-1.141, 1.59, 13.015], [-12.01, 1.59, 13.015], [-8.152, 2.752, 13.304], [-2.717, 2.752, 13.304], [-13.587, 2.752, 13.304], [-10.87, 0.0, 13.304], [-5.435, 0.0, 13.304], [0.0, 0.0, 13.304], [-9.297, 1.174, 13.638], [-3.865, 1.172, 13.636], [-14.735, 1.171, 13.636], [-9.719, 3.924, 13.61], [-4.287, 3.922, 13.608], [-15.157, 3.921, 13.608], [-8.164, 5.32, 15.241], [-2.743, 5.323, 15.258], [-13.603, 5.32, 15.251], [-10.84, 2.605, 15.238], [-5.399, 2.603, 15.242], [-16.279, 2.607, 15.247], [-5.822, 0.064, 15.278], [-0.408, 0.064, 15.267], [-11.271, 0.071, 15.262], [-7.735, 2.875, 15.264], [-2.333, 2.857, 15.275], [-13.178, 2.864, 15.261], [-9.684, 3.948, 16.818], [-4.259, 3.944, 16.852], [-15.112, 3.952, 16.818], [-9.271, 1.172, 17.008], [-3.851, 1.159, 17.08], [-14.717, 1.176, 17.034], [-10.783, 5.468, 17.153], [-5.374, 5.461, 17.178], [-16.224, 5.462, 17.161], [-8.099, 2.674, 17.175], [-2.674, 2.669, 17.187], [-13.529, 2.675, 17.177], [-6.533, 1.623, 17.393], [-1.122, 1.597, 17.389], [-11.961, 1.625, 17.386], [-7.038, 4.396, 17.561], [-1.558, 4.341, 17.556], [-12.448, 4.391, 17.527], [-9.682, 4.322, 21.291], [-4.15, 4.132, 20.931], [-15.004, 4.202, 21.113], [-4.113, 1.378, 20.132], [-15.051, 1.45, 20.066], [-9.715, 1.518, 20.101], [-10.713, 5.265, 19.147], [-5.315, 5.245, 19.189], [-16.152, 5.263, 19.148], [-8.372, 2.983, 19.133], [-2.928, 2.994, 19.169], [-13.777, 3.002, 19.13], [-7.934, 5.444, 20.584], [-2.273, 5.3, 20.797], [-13.287, 5.454, 20.547], [-6.09, 3.109, 20.856], [-0.437, 2.963, 20.617], [-11.474, 3.105, 20.819], [-6.968, 4.248, 19.655], [-1.389, 4.147, 19.641], [-12.335, 4.253, 19.611], [-7.906, 5.416, 23.958], [-9.471, 8.095, 24.113], [-11.388, 5.425, 24.06], [-12.417, 8.168, 22.899], [-14.632, 5.43, 24.077], [-16.195, 8.155, 23.893], [-17.97, 5.501, 23.06], [-19.438, 8.239, 23.966], [-21.086, 5.514, 23.994], [-6.37, 8.221, 23.076], [-7.995, 9.021, 26.703], [-9.682, 6.236, 26.744], [-11.353, 9.018, 26.693], [-12.973, 6.348, 26.665], [-14.562, 9.045, 26.673], [-16.266, 6.333, 26.698], [-17.836, 9.112, 26.621], [-19.44, 6.306, 26.642], [-21.105, 9.044, 26.666], [-6.395, 6.321, 26.661], [-6.883, 9.724, 29.492], [-8.513, 6.972, 29.492], [-10.144, 9.724, 29.492], [-11.774, 6.972, 29.492], [-13.404, 9.724, 29.492], [-15.035, 6.972, 29.492], [-16.665, 9.724, 29.492], [-18.296, 6.972, 29.492], [-19.926, 9.724, 29.492], [-21.557, 6.972, 29.492], [-8.672, 5.048, 32.191], [-10.302, 7.8, 32.191], [-11.932, 5.048, 32.191], [-13.563, 7.8, 32.191], [-15.193, 5.048, 32.191], [-16.824, 7.8, 32.191], [-18.454, 5.048, 32.191], [-20.084, 7.8, 32.191], [-21.715, 5.048, 32.191], [-7.041, 7.8, 32.191]]}, "structure_relaxed_by_DFT": {"cell_angstrom": [[0.0, 5.504, 0.0], [-16.304, 0.0, 0.0], [0.0, 0.0, 37.691]], "elements": ["Ta", "Ta", "Ta", "O", "O", "O", "O", "O", "O", "Na", "Na", "Na", "Na", "Na", "Na", "O", "O", "O", "O", "O", "O", "O", "O", "O", "O", "O", "O", "Ta", "Ta", "Ta", "Ta", "Ta", "Ta", "O", "O", "O", "O", "O", "O", "Na", "Na", "Na", "Na", "Na", "Na", "O", "O", "O", "O", "O", "O", "O", "O", "O", "O", "O", "O", "Ta", "Ta", "Ta", "Ta", "Ta", "Ta", "O", "O", "O", "O", "O", "O", "Na", "Na", "Na", "Na", "Na", "Na", "O", "O", "O", "O", "O", "O", "O", "O", "O", "O", "O", "O", "Ta", "Ta", "Ta", "Ta", "Ta", "Ta", "O", "O", "O", "O", "O", "O", "Na", "Na", "Na", "Na", "Na", "Na", "O", "O", "O", "O", "O", "O", "O", "O", "O", "O", "O", "O", "Ta", "Ta", "Ta", "In", "In", "In", "In", "In", "In", "In", "In", "In", "In", "In", "In", "In", "In", "In", "In", "In", "In", "In", "In", "In", "In", "In", "In", "In", "In", "In", "In", "In", "In", "In", "In", "In", "In", "In", "In", "In", "In", "In", "In"], "positions_angstrom": [[-9.627, 4.029, 6.962], [-4.192, 4.029, 6.962], [-15.062, 4.029, 6.962], [-8.678, 5.152, 5.887], [-3.243, 5.152, 5.887], [-14.113, 5.152, 5.887], [-10.575, 2.871, 5.948], [-5.14, 2.871, 5.948], [-16.01, 2.871, 5.948], [-7.053, 1.205, 6.636], [-1.618, 1.205, 6.636], [-12.488, 1.205, 6.636], [-12.353, 3.98, 5.5], [-6.918, 3.98, 5.5], [-1.484, 3.98, 5.5], [-5.636, 5.275, 7.498], [-0.201, 5.275, 7.498], [-11.071, 5.275, 7.498], [-8.02, 2.97, 7.484], [-2.585, 2.97, 7.484], [-13.454, 2.97, 7.484], [-9.726, 3.884, 9.1], [-4.291, 3.884, 9.1], [-15.161, 3.884, 9.1], [-9.244, 1.133, 9.268], [-3.81, 1.133, 9.268], [-14.679, 1.133, 9.268], [-10.811, 0.085, 9.435], [-5.376, 0.085, 9.435], [-16.246, 0.085, 9.435], [-8.075, 2.81, 9.454], [-2.64, 2.81, 9.454], [-13.51, 2.81, 9.454], [-6.566, 1.579, 9.598], [-1.131, 1.579, 9.598], [-12.001, 1.579, 9.598], [-6.96, 4.309, 9.819], [-1.525, 4.309, 9.819], [-12.394, 4.309, 9.819], [-8.126, 0.162, 11.366], [-2.691, 0.162, 11.366], [-13.561, 0.162, 11.366], [-5.452, 2.945, 11.358], [-0.018, 2.945, 11.358], [-10.887, 2.945, 11.358], [-10.468, 5.394, 11.372], [-5.033, 5.394, 11.372], [-15.902, 5.394, 11.372], [-8.55, 2.685, 11.369], [-3.115, 2.685, 11.369], [-13.985, 2.685, 11.369], [-7.011, 4.342, 13.015], [-1.576, 4.342, 13.015], [-12.446, 4.342, 13.015], [-6.576, 1.59, 13.015], [-1.141, 1.59, 13.015], [-12.01, 1.59, 13.015], [-8.152, 2.752, 13.304], [-2.717, 2.752, 13.304], [-13.587, 2.752, 13.304], [-10.87, 0.0, 13.304], [-5.435, 0.0, 13.304], [0.0, 0.0, 13.304], [-9.291, 1.163, 13.625], [-3.859, 1.161, 13.623], [-14.73, 1.162, 13.626], [-9.728, 3.911, 13.582], [-4.297, 3.911, 13.581], [-15.167, 3.911, 13.583], [-8.169, 5.305, 15.247], [-2.745, 5.31, 15.263], [-13.6, 5.304, 15.246], [-10.846, 2.596, 15.236], [-5.405, 2.599, 15.246], [-16.29, 2.598, 15.241], [-5.826, 0.049, 15.254], [-0.415, 0.05, 15.24], [-11.27, 0.051, 15.238], [-7.74, 2.882, 15.239], [-2.336, 2.869, 15.249], [-13.177, 2.881, 15.231], [-9.683, 3.943, 16.797], [-4.252, 3.946, 16.828], [-15.113, 3.946, 16.79], [-9.28, 1.167, 16.969], [-3.857, 1.166, 17.04], [-14.72, 1.171, 16.961], [-10.793, 5.456, 17.153], [-5.373, 5.454, 17.173], [-16.224, 5.455, 17.151], [-8.11, 2.664, 17.166], [-2.673, 2.665, 17.185], [-13.54, 2.662, 17.161], [-6.531, 1.622, 17.339], [-1.11, 1.606, 17.332], [-11.96, 1.621, 17.321], [-7.034, 4.384, 17.53], [-1.558, 4.346, 17.526], [-12.45, 4.378, 17.496], [-9.72, 4.324, 21.338], [-4.163, 4.174, 20.974], [-15.017, 4.206, 21.285], [-4.23, 1.449, 20.146], [-15.068, 1.458, 20.122], [-9.721, 1.518, 20.127], [-10.748, 5.294, 19.125], [-5.332, 5.27, 19.162], [-16.162, 5.301, 19.117], [-8.363, 2.949, 19.105], [-2.907, 2.972, 19.144], [-13.772, 2.956, 19.093], [-7.952, 5.4, 20.598], [-2.291, 5.306, 20.779], [-13.329, 5.412, 20.562], [-6.068, 3.098, 20.8], [-0.428, 3.017, 20.628], [-11.472, 3.1, 20.763], [-6.976, 4.239, 19.643], [-1.394, 4.171, 19.639], [-12.362, 4.244, 19.605], [-8.004, 5.288, 23.933], [-9.629, 7.915, 24.005], [-11.601, 5.27, 23.992], [-12.568, 8.022, 22.865], [-14.765, 5.529, 24.12], [-16.375, 8.223, 23.93], [-18.04, 5.515, 23.128], [-19.538, 8.214, 23.852], [-21.212, 5.469, 23.908], [-6.463, 8.133, 23.069], [-8.21, 8.738, 26.651], [-9.878, 5.958, 26.649], [-11.54, 8.74, 26.565], [-13.156, 6.058, 26.719], [-14.745, 8.762, 26.626], [-16.515, 6.012, 26.668], [-18.078, 8.774, 26.646], [-19.657, 5.981, 26.562], [-21.326, 8.726, 26.522], [-6.607, 6.02, 26.67], [-6.716, 9.93, 29.37], [-8.346, 7.178, 29.37], [-9.977, 9.93, 29.37], [-11.607, 7.178, 29.37], [-13.238, 9.93, 29.37], [-14.868, 7.178, 29.37], [-16.499, 9.93, 29.37], [-18.129, 7.178, 29.37], [-19.76, 9.93, 29.37], [-21.39, 7.178, 29.37], [-8.505, 5.255, 32.069], [-10.135, 8.007, 32.069], [-11.766, 5.255, 32.069], [-13.396, 8.007, 32.069], [-15.027, 5.255, 32.069], [-16.657, 8.007, 32.069], [-18.288, 5.255, 32.069], [-19.918, 8.007, 32.069], [-21.548, 5.255, 32.069], [-6.874, 8.007, 32.069]]}, "notes_on_the_results": {"warnings": ["The ceramic's top, from which the height is taken, is at its highest Na, and 0.21 Å above the bare face's. Of the atoms in its outer 1 Å, 3 of 4 Na have risen by 0.15 to 0.21 Å, 1 of 6 O has risen by 0.12 Å and 1 of 4 Na has sunk by 0.16 Å. The rest have kept their heights within 0.1 Å.", "The film wasn't laid on the reconstruction whose surface energy is given, but on a costlier one. On the lower one its height, its structure and any barrier could differ a good deal."], "why_null": "Values of work_of_adhesion_J_per_m2, work_to_part_J_per_m2, work_to_part_before_sides_relax_J_per_m2, work_to_part_by_PET_MAD_J_per_m2, given_back_as_sides_relax_J_per_m2, contact_angle_degrees, electron_barrier_with_HSE06_edges_eV and barrier_range_over_the_middle_atoms_eV that aren't known to be sound are left out."}, "run_times": ["search of a film's placings with PET-MAD (160 atoms): 206 s on 16 vCPUs (AMD EPYC).", "r²SCAN+rVV10 relaxation of a slab, 5 runs (40 to 160 atoms): 91 to 922 s each on 16 vCPUs (AMD EPYC, Intel Xeon).", "r²SCAN+rVV10 levels of a slab (160 atoms): 152 s on 16 vCPUs (AMD EPYC)."]}